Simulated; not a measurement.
{"material": "amorphous Ge₄₄Sb₁₄Se₂₉Te₁₃", "family": "infrared chalcogenide glasses", "design": {"base": "Ge", "second": "Te", "second_percent": 13, "third": "Se", "third_percent": 29, "fourth": "Sb", "fourth_percent": 14}, "nominal_atomic_percent": {"Ge": 44.0, "Sb": 14.0, "Se": 29.0, "Te": 13.0}, "method": "One cell of this glass, which learned potentials quenched from the melt and DFT then relaxed. One cell's values scatter about the glass's. The melts were cooled under a load, which was chosen to bring six trial glasses near their measured densities. So fast a quench leaves more disorder than a real glass has, and the composition may really crystallise or unmix. VASP then calculated the cells in r²SCAN+rVV10 at one k-point, without spin. A cell counts as relaxed if no force is over 0.15 eV/Å. A learned potential proposes how the ions follow a strain or a field, and directions in which it slides are pinned. That can leave one cell's modulus a fifth too high. The moduli are Voigt's averages, an upper bound. Neighbours are counted within 0.4 Å of the sum of their covalent radii but not across four-membered rings, and their means are over the atoms. The mean bond length averages each kind of bond's median. The formation energy is from the elements' crystals and molecules, whose runs had their own cutoff and k-meshes, with no correction. The electrons' responses are plain r²SCAN's. The spectrum is of independent electrons on a finer mesh, with the empty bands raised by HSE06's shift. Tauc's line is fitted where α is 100,000 to 400,000 per cm. The index is at 1550 nm, from that spectrum alone. The index leaves out the defects' absorption, below the Tauc gap or under 0.25 eV in r²SCAN. A nearly gapless cell's index can be a fifth from the others'.", "check_against_measurements": {"summary": "Against measurements on chalcogenide films and glasses, this method's mean error, and its root-mean-square error in a change, were: density 3% low and 4% (32 cases, and 1 with no value); Young's modulus 14% low and 20% (32 cases); index 7% high and 11% (18 cases); dielectric constant κ 4% high and 24% (8 cases, and 2 with no value); Tauc gap 22% low and 29% (27 cases). Over amorphous materials of all sorts, they were 1% high and 2% for 50 bond lengths, and 1% high and 13% for 53 coordination numbers. Between like materials the Tauc gap did no better than predicting no change. There were too few cases to judge dielectric constant κ. No formation energy or thermal conductivity was compared.", "properties": {"density": {"bar": "met", "least_change_taken_as_resolved": "10%"}, "Young's modulus": {"bar": "missed, with an error in a change of 20%, against a bar of 13% and 44% for predicting no change", "least_change_taken_as_resolved": "22%"}, "refractive index": {"bar": "missed, with an error in a change of 11%, against a bar of 3.5% and 22% for predicting no change", "least_change_taken_as_resolved": "13%"}, "mean bond length": {"bar": "missed, with an error in a change of 2.7% among films, against a bar of 2% and 22% for predicting no change", "least_change_taken_as_resolved": "4%"}, "mean coordination number": {"bar": "missed, with an error in a change of 13% (15% among films), against a bar of 10% and 69% for predicting no change", "least_change_taken_as_resolved": "17%"}}, "failed": {"Tauc gap, between like materials": "an error in a change of 29%, against a bar of 9% and 24% for predicting no change"}}, "doubts": ["Its gap in r²SCAN is under 0.25 eV on the spectrum's finer mesh, and defect levels often inflate such a cell's ε∞, which here is 17.5."], "atoms_in_the_cell": {"Ge": 44, "Sb": 14, "Se": 29, "Te": 13}, "density_g_per_cm3": 5.274, "youngs_modulus_gpa": 32.525, "mean_coordination": 3.0, "mean_bond_length_angstrom": 2.578, "formation_energy_ev_per_atom": -0.021, "refractive_index": 4.333, "tauc_gap_ev": 0.456, "bulk_modulus_gpa": 24.915, "shear_modulus_gpa": 12.681, "electronic_dielectric_constant": 17.503, "hse06_gap_between_levels_at_gamma_ev": 0.613, "failures": [], "structure_from_the_learned_potential": {"cubic_cell_side_angstrom": 14.115, "positions_angstrom": {"Ge": [[12.018, 8.12, 3.583], [0.721, 3.141, 12.433], [0.48, 0.873, 13.332], [3.781, 3.875, 5.703], [9.669, 7.196, 4.167], [7.37, 6.848, 10.689], [6.692, 10.461, 13.36], [5.478, 0.761, 0.012], [8.609, 8.236, 7.42], [10.645, 3.482, 11.7], [10.54, 3.889, 1.587], [12.772, 4.438, 12.582], [9.435, 5.486, 10.841], [3.004, 10.711, 2.307], [7.952, 6.845, 0.334], [12.944, 11.557, 11.986], [4.34, 13.206, 9.115], [1.458, 6.939, 12.828], [3.772, 2.654, 7.922], [2.559, 13.273, 2.552], [10.611, 13.989, 4.312], [1.269, 1.695, 2.967], [1.59, 3.5, 10.207], [9.808, 10.635, 8.582], [13.919, 9.734, 4.169], [12.58, 5.114, 0.86], [10.061, 13.221, 8.535], [7.139, 3.992, 3.102], [5.246, 7.338, 5.107], [6.045, 10.006, 9.573], [6.901, 3.662, 13.232], [1.374, 11.922, 7.212], [8.875, 5.583, 2.346], [13.59, 6.469, 11.454], [1.53, 8.753, 2.712], [10.358, 2.207, 3.447], [8.517, 2.651, 6.334], [8.595, 11.278, 4.954], [10.165, 1.98, 9.769], [6.929, 12.077, 2.267], [0.486, 8.293, 0.548], [2.369, 6.448, 3.233], [0.594, 5.604, 9.464], [11.164, 0.042, 12.849]], "Sb": [[4.93, 12.666, 5.437], [3.452, 8.083, 11.44], [2.999, 10.987, 12.091], [1.369, 1.554, 8.349], [13.005, 13.513, 5.422], [2.453, 4.609, 13.799], [4.123, 4.407, 9.986], [2.904, 6.846, 8.827], [12.467, 6.895, 6.811], [12.021, 7.763, 0.923], [11.721, 8.398, 11.451], [0.855, 4.435, 2.065], [9.3, 2.458, 13.765], [5.846, 6.13, 12.783]], "Se": [[5.571, 12.229, 10.918], [13.872, 1.826, 4.85], [7.282, 12.848, 14.015], [13.341, 4.668, 7.744], [10.78, 6.982, 9.483], [3.753, 11.239, 7.872], [0.838, 9.609, 6.302], [5.814, 1.96, 11.967], [5.122, 13.812, 2.919], [7.416, 11.088, 7.823], [2.544, 5.972, 5.626], [9.941, 6.449, 13.07], [5.436, 0.888, 7.875], [6.617, 6.921, 8.43], [4.192, 10.072, 0.172], [9.906, 6.189, 6.371], [8.74, 3.518, 8.662], [13.081, 6.138, 4.389], [10.75, 3.218, 5.532], [3.518, 2.51, 3.841], [7.989, 1.778, 3.244], [9.729, 12.338, 2.847], [8.827, 0.104, 10.361], [10.887, 11.685, 13.089], [11.805, 0.817, 8.446], [2.421, 13.319, 5.391], [13.467, 13.873, 11.447], [2.438, 14.106, 10.156], [7.742, 8.467, 4.938]], "Te": [[6.33, 4.723, 5.517], [13.579, 12.069, 3.042], [0.571, 10.823, 13.851], [2.831, 13.84, 13.851], [4.849, 6.841, 2.466], [10.922, 10.556, 6.097], [8.08, 9.284, 1.224], [5.352, 3.431, 1.271], [12.758, 0.855, 1.0], [8.75, 13.951, 6.252], [4.823, 10.181, 4.079], [13.257, 10.249, 9.797], [8.214, 9.295, 11.168]]}}, "structure_relaxed_by_dft": {"cubic_cell_side_angstrom": 14.071, "positions_angstrom": {"Ge": [[11.823, 8.568, 3.595], [0.527, 3.007, 12.372], [0.135, 0.794, 13.327], [3.754, 3.837, 5.74], [9.471, 7.317, 4.05], [7.29, 6.744, 10.678], [6.79, 10.678, 13.319], [5.626, 0.286, 13.378], [8.475, 8.006, 7.362], [10.555, 3.431, 11.838], [10.471, 4.06, 1.748], [12.656, 4.451, 12.631], [9.341, 5.399, 10.935], [3.05, 10.768, 2.255], [7.854, 6.844, 0.313], [12.904, 11.402, 11.821], [4.271, 13.203, 9.148], [1.497, 6.833, 12.761], [3.743, 2.624, 7.948], [2.271, 13.278, 2.619], [10.737, 0.081, 4.325], [1.251, 1.825, 3.022], [1.395, 3.414, 10.116], [9.405, 10.113, 8.456], [14.035, 9.831, 3.985], [12.504, 5.215, 0.939], [11.14, 13.22, 8.472], [6.89, 3.864, 2.975], [5.149, 7.218, 5.082], [5.941, 9.983, 9.538], [7.032, 3.518, 13.249], [1.306, 11.896, 7.235], [8.607, 5.584, 2.359], [13.532, 6.409, 11.428], [1.665, 8.721, 2.574], [10.309, 2.42, 3.626], [8.245, 2.47, 6.49], [8.718, 11.417, 4.894], [10.158, 2.057, 9.812], [7.162, 12.101, 2.375], [0.529, 8.236, 0.465], [2.328, 6.381, 3.2], [0.506, 5.568, 9.392], [10.711, 13.789, 12.529]], "Sb": [[4.98, 12.64, 5.379], [3.497, 8.077, 11.431], [2.975, 11.055, 12.049], [1.353, 1.463, 8.261], [13.174, 13.642, 5.332], [2.403, 4.376, 13.677], [3.967, 4.264, 10.09], [2.893, 6.735, 8.896], [12.414, 7.089, 6.848], [12.009, 7.884, 0.905], [11.672, 8.307, 11.335], [0.834, 4.415, 2.008], [9.418, 2.378, 14.007], [5.806, 5.968, 12.78]], "Se": [[5.57, 12.25, 10.956], [13.783, 2.065, 4.9], [7.672, 12.982, 14.07], [13.321, 4.778, 7.529], [10.721, 6.746, 9.46], [3.635, 11.183, 8.027], [0.941, 9.624, 6.141], [6.55, 1.773, 11.659], [5.377, 13.722, 2.994], [7.249, 11.16, 7.811], [2.425, 5.86, 5.609], [9.897, 6.535, 13.082], [5.418, 0.863, 7.855], [6.539, 6.818, 8.393], [4.338, 10.28, 0.125], [9.87, 6.283, 6.275], [8.454, 3.432, 8.866], [12.925, 6.533, 4.371], [10.463, 3.277, 5.798], [3.53, 2.496, 3.86], [8.007, 1.769, 3.346], [9.86, 12.486, 2.842], [9.365, 13.868, 10.229], [10.786, 11.308, 12.832], [12.019, 1.508, 8.458], [2.418, 13.327, 5.435], [13.137, 13.751, 11.324], [2.461, 0.159, 10.253], [7.54, 8.465, 5.079]], "Te": [[6.294, 4.646, 5.484], [13.675, 12.286, 2.879], [0.561, 10.798, 13.764], [2.533, 14.01, 13.863], [4.809, 6.603, 2.412], [10.929, 10.29, 6.002], [7.94, 9.27, 1.265], [5.331, 2.757, 1.068], [12.424, 1.086, 1.05], [9.167, 13.753, 6.448], [4.73, 10.128, 4.132], [13.29, 10.065, 9.639], [8.174, 9.205, 11.079]]}}, "run_times": ["melt and quench on a learned NEP in LAMMPS, and an anneal on PET-MAD-S 1.6, 6 runs (100 atoms): 723 to 1,198 s each on 4 vCPUs (AMD EPYC, Intel Xeon).", "r²SCAN+rVV10 relaxation in VASP, 6 runs (100 atoms): 530 to 1,289 s each on 16 vCPUs (AMD EPYC, Intel Xeon).", "r²SCAN response to a field in VASP, 2 runs (100 atoms): 2,922 to 3,278 s each on 16 vCPUs (AMD EPYC).", "r²SCAN+rVV10 force constants in VASP, 2 runs (100 atoms): 556 to 699 s each on 16 vCPUs (AMD EPYC).", "r²SCAN+rVV10 elastic constants in VASP, 6 runs (100 atoms): 880 to 2,252 s each on 16 vCPUs (AMD EPYC).", "HSE06 levels in VASP, 4 runs (100 atoms): 155 to 243 s each on 16 vCPUs (AMD EPYC).", "r²SCAN optical spectrum in VASP, 4 runs (100 atoms): 369 to 592 s each on 16 vCPUs (AMD EPYC, Intel Xeon).", "r²SCAN response to a field in VASP, with no result, 2 runs: 173 to 3,306 s each on 16 vCPUs (AMD EPYC, Intel Xeon)."]}